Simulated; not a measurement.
{"formula": "Ba5Au2In", "space_group": "I4/mcm", "property": "magnetic ground state among collinear orders", "method": {"name": "r²SCAN", "program": "dft", "known_error": "On metals with no moment on V to Ni or in an f shell in our tests, it told rightly whether a magnet has a net moment or is an antiferromagnet in 4 of 7, gave moments to 7 of 18 that have no magnetic order, and made weak magnets' moments several times too large. Its competing phases and elements may have used any of our builds. Put on one zero, their energies agreed within 0.13 meV per atom in nine of ten, but about one magnetic run in fifty ended in another state."}, "notes": ["The values with spin–orbit coupling rest on a further run, with no atom moved and the spins started along c. All the others leave it out.", "The polarisation is averaged over about 0.1 eV."], "caution": "Some of these results are doubtful; see the notes after them.", "values": {"magnetic_order": "ferromagnetic", "kind_of_order_is_decided_in_this_method": false, "net_moment_μB_per_formula_unit": 0.35, "magnetisation_T": 0.013, "spin_polarisation_at_fermi_level_percent": 19, "with_spin_orbit": {"net_spin_moment_μB_per_formula_unit": 0.42}, "without_it_on_the_same_k_points": {"net_spin_moment_μB_per_formula_unit": 0.47}, "list_of_orders": [{"order": "parallel spins", "energy_meV_per_magnetic_atom": 0}, {"order": "no moments", "energy_meV_per_magnetic_atom": 6.1}]}, "structure": {"cell": {"a": 8.989, "c": 16.004}, "sites": [["Ba", "4c", 0, 0, 0], ["Ba", "16l", 0.1694, 0.6694, 0.1386], ["Au", "8h", 0.3776, 0.8776, 0], ["In", "4a", 0, 0, 0.25]], "relaxed_in": "r²SCAN", "starting_structure": "a calculated one from the Alexandria database"}, "ground_state": {"method": "r²SCAN", "program": "dft", "energy_above_hull_meV_per_atom": 1}, "notes_on_the_results": {"notes": ["By their coarse meshes of k-points, the list's energies can be several meV off.", "The magnetic order is undecided, since no order with opposed spins was tried. The values are for parallel spins. The moment lies between the atoms. DFT often gives a metal weak moments that the real one lacks, so this one's may not be real.", "This is the lowest state found from two collinear starts. The list's distances and energies, per magnetic atom, are from rougher runs with fewer k-points, on the structure relaxed from parallel spins. With the two compared states relaxed and with the full k-points, the best other state lies 5.4 meV per magnetic atom higher. Most of the moment lies outside the spheres of the atoms that count as magnetic, so these energies aren't couplings between those atoms' spins. The atoms that count as magnetic here are 4/5 of the Ba.", "Its states at the Fermi level have no value with spin–orbit coupling, since the ground state and the further runs with it and without it don't all have the same net moment, which may or may not be the coupling's doing."]}}